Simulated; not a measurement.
{"formula": "Zr2Ru5ZnSi2", "space_group": "P4/mbm", "property": "Bader charges", "method": {"name": "r²SCAN, with Bader's analysis of the density", "program": "our DFT code", "known_error": "In our tests on over 100 crystals, our DFT code's and VASP's mean charges of an element differed by 0.01 e in the median, and by about 0.3 e at most, in perchlorates, where our DFT code's match a calculation with all the electrons."}, "notes": ["Sites are numbered by element in the order of the structure's list, and are given only where an element's atoms differ by 0.05 e or more.", "A Bader charge is not an oxidation state: in a salt it's usually smaller, and in an alloy it also counts how the atoms share the space.", "Our own script averages the atoms' charges, and gives any maximum of the density on a bond between two like atoms of a non-metal or metalloid to those atoms.", "Electrons between the atoms, as in an electride, count as an atom's unless the density has a maximum there."], "values": {"mean_charges_e": {"Zr": 1.72, "Ru": -1.0, "Zn": 0.21, "Si": 0.68}, "charges_of_unlike_sites_e": {"Ru1": -1.11, "Ru2": -0.97}, "mean_basin_volumes_Å3": {"Zr": 13.1, "Ru": 18.4, "Zn": 12.2, "Si": 9.6}}, "structure": {"cell": {"a": 9.644, "c": 3.22}, "sites": [["Zr", "4g", 0.1725, 0.6725, 0], ["Ru", "2c", 0, 0.5, 0.5], ["Ru", "8j", 0.0657, 0.2077, 0.5], ["Zn", "2a", 0, 0, 0], ["Si", "4g", 0.3709, 0.8709, 0]], "relaxed_in": "r²SCAN", "starting_structure": "a calculated one from the Alexandria database"}, "ground_state": {"method": "r²SCAN", "program": "our DFT code", "energy_above_hull_meV_per_atom": 25, "magnetic_order": "none"}, "run_times": {"this_property": ["Our DFT code, r²SCAN single point with Bader charges (20 atoms, 288 k-points): 43 s on 16 vCPUs (Intel Xeon)."]}}